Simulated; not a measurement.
{"material": "amorphous Sn₇₆In₂₄ oxide", "family": "amorphous oxide semiconductors", "design": {"base": "Sn", "second": "In", "second_percent": 24, "third": null, "third_percent": 0, "fourth": null, "fourth_percent": 0}, "nominal_atomic_percent": {"In": 8.33, "O": 65.28, "Sn": 26.39}, "method": "One cell of this glass, which learned potentials quenched from the melt and DFT then relaxed. One cell's values scatter about the glass's. Springs kept the hot anions from pairing. So fast a quench leaves more disorder than a real glass has, and the composition may really crystallise or unmix. VASP then calculated the cells in r²SCAN+rVV10 at one k-point, without spin. A cell counts as relaxed if no force is over 0.15 eV/Å. A learned potential proposes how the ions follow a strain or a field, and directions in which it slides are pinned. That can leave one cell's modulus a fifth too high. The moduli are Voigt's averages, an upper bound. Neighbours are counted within 1.32 times the cation's usual distance to its three nearest anions, and their means are over the cations. The mean bond length averages each kind of bond's median. The formation energy is from the elements' crystals and molecules, whose runs had their own cutoff and k-meshes, with no correction. The electrons' responses are plain r²SCAN's. ε∞ is from our DFT code, by perturbation theory on a 3×3×3 mesh, with the cells as VASP had relaxed them. The ions' part of κ is VASP's, with Born charges from a finite field at one k-point. The spectrum is VASP's, of independent electrons on a 3×3×3 mesh, with the empty bands raised by HSE06's shift. Tauc's line is fitted where α is 30,000 to 200,000 per cm, and no gap is given where it ends well below the cells' lowest transitions. The index is at 633 nm, from our DFT code's ε∞, with that spectrum's dispersion.", "check_against_measurements": {"summary": "Against measurements on dense films and bulk glasses of oxides and oxynitrides, this method's mean error, and its root-mean-square error in a change, were: density 1% low and 5% (45 cases); Young's modulus 18% low and 21% (29 cases); index 1% high and 3% (34 cases); dielectric constant κ 3% low and 37% (76 cases); Tauc gap 13% low and 23% (31 cases, and 1 with no value). Over amorphous materials of all sorts, they were 1% high and 2% for 50 bond lengths, and 1% high and 13% for 53 coordination numbers. No formation energy or thermal conductivity was compared. Those cases had ε∞ from VASP's finite field at one k-point, so the index and κ with our DFT code's ε∞ haven't been compared with measurements.", "properties": {"density": {"bar": "met", "least_change_taken_as_resolved": "12%"}, "Young's modulus": {"bar": "missed, with an error in a change of 21% (23% among films), against a bar of 11% and 64% for predicting no change", "least_change_taken_as_resolved": "26%"}, "refractive index": {"bar": "missed, with an error in a change of 4.1% among films, against a bar of 3.5% and 19% for predicting no change", "least_change_taken_as_resolved": "7%"}, "dielectric constant κ": {"bar": "missed, with an error in a change of 37% (45% among films), against a bar of 15% and 90% for predicting no change", "least_change_taken_as_resolved": "57%"}, "mean bond length": {"bar": "missed, with an error in a change of 2.7% among films, against a bar of 2% and 22% for predicting no change", "least_change_taken_as_resolved": "4%"}, "mean coordination number": {"bar": "missed, with an error in a change of 13% (15% among films), against a bar of 10% and 69% for predicting no change", "least_change_taken_as_resolved": "17%"}}}, "atoms_in_the_cell": {"In": 8, "O": 64, "Sn": 26}, "density_g_per_cm3": 6.916, "youngs_modulus_gpa": 123.032, "mean_coordination": 6.0, "mean_bond_length_angstrom": 2.089, "formation_energy_ev_per_atom": -1.759, "static_dielectric_constant": 18.832, "refractive_index": 2.212, "bulk_modulus_gpa": 133.752, "shear_modulus_gpa": 45.679, "electronic_dielectric_constant": 4.593, "hse06_gap_between_levels_at_gamma_ev": 1.876, "failures": [], "structure_from_the_learned_potential": {"cubic_cell_side_angstrom": 10.689, "positions_angstrom": {"In": [[5.244, 6.178, 0.193], [3.864, 3.852, 5.449], [0.873, 0.249, 0.254], [3.246, 6.626, 7.778], [8.378, 2.89, 0.171], [3.059, 4.216, 1.99], [7.787, 9.905, 10.301], [4.252, 10.145, 9.826]], "O": [[4.381, 5.444, 9.047], [1.798, 3.852, 8.867], [5.813, 9.046, 0.076], [7.502, 10.05, 1.835], [1.882, 5.536, 3.121], [4.093, 3.083, 3.48], [1.332, 3.189, 4.207], [10.073, 10.051, 1.472], [1.143, 6.306, 8.407], [1.192, 3.692, 1.145], [9.589, 1.976, 4.375], [7.9, 4.808, 0.96], [6.809, 3.443, 9.527], [7.14, 3.635, 3.601], [5.104, 5.31, 6.442], [3.509, 8.171, 9.333], [3.176, 9.129, 4.139], [2.35, 2.709, 6.628], [2.436, 5.321, 6.2], [2.757, 9.99, 0.753], [4.743, 4.182, 0.825], [4.684, 0.277, 2.664], [2.562, 5.926, 0.357], [9.525, 9.691, 8.83], [5.301, 10.493, 6.102], [9.401, 1.879, 1.721], [7.221, 0.859, 4.155], [10.567, 0.25, 6.447], [6.029, 8.621, 4.094], [4.125, 7.913, 6.381], [6.782, 6.168, 9.361], [10.399, 6.249, 0.49], [5.949, 0.683, 9.353], [6.463, 2.048, 1.27], [3.471, 1.664, 10.315], [5.812, 2.545, 5.638], [7.463, 6.151, 4.654], [1.383, 8.051, 2.061], [1.549, 1.361, 1.997], [4.3, 6.093, 4.004], [0.732, 8.601, 10.2], [7.957, 2.194, 7.219], [1.538, 8.928, 6.869], [8.506, 7.948, 0.184], [6.464, 6.83, 1.884], [4.767, 2.791, 8.139], [9.753, 8.093, 6.455], [10.455, 2.837, 6.869], [7.629, 10.517, 7.193], [8.662, 1.121, 9.839], [10.169, 5.4, 5.824], [8.904, 9.546, 4.427], [9.268, 6.699, 8.382], [0.61, 10.607, 3.896], [1.062, 7.526, 4.602], [4.053, 7.736, 1.738], [0.795, 1.15, 9.093], [9.681, 4.482, 3.143], [2.7, 0.719, 5.089], [6.959, 7.839, 6.494], [9.402, 7.039, 2.95], [9.73, 4.236, 9.735], [7.687, 4.674, 6.859], [3.426, 0.194, 7.963]], "Sn": [[0.11, 5.899, 3.966], [7.911, 3.015, 5.391], [2.49, 7.958, 0.35], [8.51, 6.489, 6.5], [3.37, 9.79, 6.212], [0.846, 1.703, 5.461], [2.607, 2.003, 8.509], [8.612, 6.003, 10.137], [2.679, 0.103, 3.066], [2.803, 7.309, 3.442], [8.924, 0.302, 2.99], [10.152, 8.062, 1.334], [5.275, 2.516, 10.395], [6.02, 4.672, 8.128], [7.816, 5.535, 2.79], [5.871, 8.857, 2.091], [0.146, 2.852, 2.663], [6.052, 1.265, 7.36], [9.464, 0.893, 8.005], [0.049, 8.174, 8.294], [5.588, 6.92, 5.26], [0.139, 9.225, 5.266], [5.783, 1.977, 3.197], [0.928, 4.958, 10.288], [7.124, 9.695, 5.46], [0.891, 4.478, 7.11]]}}, "structure_relaxed_by_dft": {"cubic_cell_side_angstrom": 10.648, "positions_angstrom": {"In": [[5.21, 6.184, 0.182], [3.819, 3.847, 5.396], [0.858, 0.274, 0.25], [3.22, 6.6, 7.743], [8.364, 2.889, 0.162], [3.047, 4.183, 1.965], [7.752, 9.872, 10.246], [4.239, 10.1, 9.786]], "O": [[4.342, 5.412, 9.015], [1.81, 3.848, 8.834], [5.783, 8.983, 0.066], [7.481, 10.007, 1.814], [1.863, 5.508, 3.083], [4.058, 3.034, 3.447], [1.324, 3.214, 4.209], [10.038, 10.022, 1.464], [1.128, 6.285, 8.384], [1.174, 3.675, 1.124], [9.56, 1.973, 4.364], [7.863, 4.787, 0.949], [6.787, 3.416, 9.481], [7.115, 3.629, 3.583], [5.075, 5.275, 6.411], [3.494, 8.136, 9.295], [3.165, 9.087, 4.124], [2.342, 2.698, 6.596], [2.396, 5.307, 6.16], [2.745, 9.965, 0.76], [4.741, 4.174, 0.821], [4.691, 0.244, 2.653], [2.556, 5.91, 0.368], [9.505, 9.666, 8.795], [5.283, 10.445, 6.071], [9.363, 1.875, 1.715], [7.206, 0.837, 4.144], [10.53, 0.242, 6.414], [6.006, 8.578, 4.085], [4.104, 7.873, 6.347], [6.747, 6.147, 9.304], [10.35, 6.217, 0.513], [5.94, 0.673, 9.326], [6.453, 2.024, 1.284], [3.459, 1.662, 10.294], [5.782, 2.531, 5.59], [7.435, 6.123, 4.646], [1.373, 8.036, 2.071], [1.558, 1.382, 1.994], [4.276, 6.029, 3.989], [0.726, 8.564, 10.167], [7.915, 2.176, 7.187], [1.537, 8.895, 6.854], [8.466, 7.925, 0.175], [6.439, 6.812, 1.879], [4.741, 2.769, 8.097], [9.708, 8.061, 6.422], [10.401, 2.809, 6.86], [7.605, 10.454, 7.188], [8.657, 1.124, 9.808], [10.104, 5.355, 5.803], [8.879, 9.491, 4.396], [9.231, 6.686, 8.355], [0.615, 10.555, 3.86], [1.068, 7.482, 4.606], [4.034, 7.715, 1.746], [0.809, 1.159, 9.046], [9.635, 4.468, 3.122], [2.699, 0.721, 5.055], [6.914, 7.803, 6.492], [9.358, 7.024, 2.954], [9.699, 4.225, 9.663], [7.655, 4.648, 6.843], [3.418, 0.191, 7.933]], "Sn": [[0.108, 5.87, 3.957], [7.894, 3.032, 5.378], [2.475, 7.936, 0.358], [8.466, 6.468, 6.489], [3.36, 9.75, 6.182], [0.851, 1.699, 5.436], [2.624, 2.01, 8.475], [8.569, 5.986, 10.096], [2.678, 0.09, 3.033], [2.792, 7.266, 3.43], [8.893, 0.3, 2.973], [10.105, 8.037, 1.334], [5.268, 2.499, 10.383], [5.977, 4.642, 8.098], [7.778, 5.524, 2.774], [5.839, 8.846, 2.091], [0.146, 2.85, 2.656], [6.027, 1.252, 7.324], [9.442, 0.91, 7.97], [0.055, 8.153, 8.257], [5.563, 6.882, 5.239], [0.143, 9.186, 5.237], [5.772, 1.966, 3.21], [0.922, 4.951, 10.244], [7.113, 9.645, 5.449], [0.863, 4.465, 7.096]]}}, "run_times": ["r²SCAN response to a field in our DFT code, 4 runs (98 atoms): 26 to 35 s each on one H100."]}